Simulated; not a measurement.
{"formula": "Pr4Pd10In21", "space_group": "C2/m", "property": "optical response and colour of a metal", "method": {"name": "r²SCAN", "program": "our DFT code", "known_error": "In our tests on 21 metals, its reflectance near 633 nm missed the measured one by 4 percentage points in the median, but by 19 to 28 in copper, TiN and AuAl₂, and in an earlier test by 38 in VN."}, "notes": ["The spectrum is that of independent particles, without local fields or spin–orbit coupling. The free electrons' damping isn't calculated, but taken as 0.1 eV. The transitions between bands are smeared by 0.1 eV, and their lifetimes, which would smooth peaks and dips, are left out.", "A reflectance is a flat surface's at normal incidence, and the colour is that of its mirror reflection in daylight. They and ε are means over polarisations. The film is free-standing and has that mean ε, and the sunlight is AM1.5G. The sphere is far smaller than the wavelength, and a value for a range is a mean over photon energy.", "The 4f electrons of Pr are held in the core, so every transition from or to them is missing.", "The lowest plasmon is taken as the first energy at which ε₁ rises through zero with an ε₂ under 2, or under 5 if that zero is sharp. The strongest peak of energy loss can lie far higher. Over 8 eV ε₁ often grazes zero, so the plasmon can be many eV wide, and another zero could have counted. Its energy hasn't been tested against measurement.", "The remaining notes are on the crystal's structure and ground state.", "Pr is calculated as trivalent, with its 4f electrons held in the core, so their moment and levels are left out. Its PAW file is pslibrary's, regenerated with an added f projector that was set by agreement with VASP."], "structure": {"cell": {"a": 23.33, "b": 4.536, "c": 17.3, "beta": 124.67}, "sites": [["Pr", "4i", 0.2707, 0, 0.6752], ["Pr", "4i", 0.3784, 0, 0.1676], ["Pd", "4i", 0.0047, 0, 0.686], ["Pd", "4i", 0.1538, 0, 0.3889], ["Pd", "4i", 0.2504, 0, 0.8852], ["Pd", "4i", 0.365, 0, 0.3947], ["Pd", "4i", 0.4755, 0, 0.8896], ["In", "2a", 0, 0, 0], ["In", "4i", 0.0418, 0, 0.8678], ["In", "4i", 0.1016, 0, 0.4978], ["In", "4i", 0.1153, 0, 0.2052], ["In", "4i", 0.1294, 0, 0.6976], ["In", "4i", 0.2017, 0, 0.0008], ["In", "4i", 0.25, 0, 0.2064], ["In", "4i", 0.2988, 0, 0.4957], ["In", "4i", 0.3842, 0, 0.9476], ["In", "4i", 0.4357, 0, 0.7031], ["In", "4i", 0.491, 0, 0.4073]], "relaxed_in": "r²SCAN", "starting_structure": "a measured one from the Crystallography Open Database"}, "values": {"unscreened_plasma_energy_of_free_electrons_eV": 3.41, "least_unscreened_plasma_energy_over_polarisations_eV": 1.93, "polarisation_of_plasmon_and_onset": "in the direction in which the crystal conducts best", "lowest_plasmon_eV": 12.12, "interband_onset_eV": null, "reflectance_percent": {"450 nm": 59, "550 nm": 60, "633 nm": 60, "650 nm": 60}, "permittivity_at_633_nm": {"ε1": -4.2, "ε2": 24}, "interband_ε2": {"0.5 eV": 78, "0.75 eV": 51, "1 eV": 38, "1.25 eV": 32, "1.5 eV": 29, "2 eV": 24, "3 eV": 14, "5 eV": 6.5}, "plasmonic_quality_−ε1/ε2_at_633_nm": 0.17, "colour_CIELAB": {"L*": 82, "a*": 0, "b*": 1, "C*": 1}, "sunlight_absorbed_by_an_opaque_piece_percent": 37, "daylight_through_a_10_nm_film_percent": 19, "width_of_hyperbolic_range_eV": 0.0, "absorption_of_a_small_sphere_in_water_um2_per_um3": {"400 to 700 nm": 15, "700 to 1350 nm": 4.6}, "mean_interband_ε2_from_800_to_2500_nm": 42}, "ground_state": {"method": "r²SCAN", "program": "our DFT code", "energy_above_hull_meV_per_atom": 0, "magnetic_order_without_4f_moments": "none"}, "notes_on_the_results": {"notes": ["The free electrons' plasma energy is 3.41 eV (5.1 along b, 2.3 at 10° from c and 1.9 at 24° from a). The plasmon is given for light polarised in the direction in which the crystal conducts best. With the transitions between bands, the lowest plasmon lies at 12.12 eV, where that polarisation's ε₁ rises through zero and ε₂, with the free electrons' part, is 0.74.", "For light polarised in the direction in which the crystal conducts best, the ε₂ of the transitions between bands is already over 1 at 0.3 eV, the lowest energy that is looked at, so no onset is given. A clear window, in which it stays under 1 just above the plasmon, is looked for only where the plasmon lies under 5 eV.", "At 633 nm, depending on the polarisation, the reflectance runs from 58 to 62%, a contrast of 3 points by the unrounded values.", "The absorption of a small sphere of it in water has no strong, clear peak between 0.5 and 5 eV, but rises to 80 μm² per μm³ by 5 eV. The sphere's plasmon needs ε₁ near −3.5 and a small ε₂.", "From 0.3 eV, the lowest energy that is looked at, to 1.09 eV, ε₁ is negative for one polarisation and positive for another, and that is the widest of several such stretches. But to count as hyperbolic it has to be larger in size than ε₂ in both, and no such range is 0.05 eV wide. Within that stretch it comes nearest at 0.60 eV, where ε is −71 + 57i along b and 11 + 71i perpendicular to the bc plane."]}, "run_times": {"this_property": ["Our DFT code, r²SCAN single point with independent-particle optics (35 atoms, 96 k-points, 48-point k-mesh for the optics, 535 bands, k·p interpolation between the k-points): 10 min on 16 vCPUs (Intel Xeon)."]}}